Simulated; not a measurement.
{"formula": "Co2Al5", "space_group": "P6_3/mmc", "property": "relaxed structure and formation energy", "method": {"name": "r²SCAN", "program": "dft", "known_error": "On alloys and other crystals with few anions or none in our tests, it missed measured formation enthalpies by 0.05 eV per atom and volumes by 1.5% on average."}, "notes": ["A learned potential took the relaxation's first steps, and DFT finished it. No distortion of lower symmetry was looked for, except any that an order of spins or orbitals brings, so the crystal may be unstable against one.", "The hull is built from a list of measured and predicted phases of these elements, in the same method. Most of those were relaxed by a learned potential and then loosely by DFT, which in a few left the potential's cell as it was.", "In our tests the cohesive energies of 22 transition metals missed by 0.4 eV per atom on average, and a compound carries its elements' errors in proportion.", "The states at the Fermi level are averaged over about 0.1 eV.", "A label such as Co1 counts that element's sites, in the structure's order.", "The formation energy is relative to ferromagnetic fcc Co (lower in r²SCAN than its usual form) and fcc Al.", "Our list of phases has no other structure of this formula, so none was compared.", "r²SCAN puts the magnetic metals Cr, Fe and Co too low in energy beside many of their compounds, so one that has been made can seem unstable, most of all where that element is among its competing phases. In our tests, the formation energies of CoSb, Co₂P, Zr₂Co, HfCo₂, FeGe, FeSi and Cr₃Si lay about 0.1 to 0.2 eV per atom above measured ones, but those of Pt's alloys with Cr or Fe (CrPt₃, FePt, FePt₃ and Fe₃Pt) lay about as far below."], "values": {"formation_energy_eV_per_atom": -0.408, "energy_above_hull_meV_per_atom": 0, "cohesive_energy_eV_per_atom": 4.32, "band_gap_eV": 0.0, "states_at_fermi_level_per_eV_per_atom": 0.12, "unenhanced_sommerfeld_coefficient_mJ_per_K2_per_mol_of_atoms": 0.29, "density_g_per_cm3": 4.45, "volume_Å3_per_atom": 13.48, "magnetic_order": "none", "dimensions_of_bonding": 3, "is_polar": false, "nearest_neighbours_Å": {"Co–Al": 2.32}, "neighbours": {"Co1": "9 Al (6 at 2.32 and 3 at 2.62 Å)", "Co2": "10 Al at 2.39 to 2.66 Å and 2 Co at 2.90 Å [icosahedron]", "Al1": "6 Co at 2.52 Å and 6 Al at 2.60 Å [icosahedron]", "Al2": "3 Co (2 at 2.39 and 1 at 2.62 Å) and 10 Al (4 at 2.73, 4 at 2.96 and 2 at 3.08 Å)", "Al3": "4 Co (1 at 2.32, 1 at 2.50 and 2 at 2.66 Å) and 8 Al at 2.60 to 2.96 Å"}, "lowest_mixture_of_other_formulas": [{"formula": "CoAl3", "space_group": "P6_3/mmc", "share_of_atoms": 0.857, "formation_energy_eV_per_atom": -0.366, "structure_is_by_analogy": true}, {"formula": "CoAl", "space_group": "Pm-3m", "share_of_atoms": 0.143, "formation_energy_eV_per_atom": -0.537, "structure_is_from": "the Materials Project"}], "energy_above_that_mixture_meV_per_atom": -17}, "measured": ["Measured at an unlisted temperature: a = 7.656 Å and c = 7.539 Å (Bradley and Cheng, Zeitschrift für Kristallographie, 1938; COD 1010445). Cells that old were often given in kX units, and so may be 0.2% too short. The relaxed volume is 1.4% smaller. In the measured cell, the relaxed fractional coordinates put every atom within 0.03 Å of its measured place.", "Measured: density 4.329 g/cm³ (X-ray).", "Measured: formation enthalpy -294 kJ/mol, or -0.435 eV/atom (ε).", "Measured: formation enthalpy -294 kJ/mol (ε).", "Measured: formation enthalpy -70 kcal/mol (hexagonal).", "Measured: volume 13.67 Å³/atom (diffraction)."], "structure": {"cell": {"a": 7.613, "c": 7.519}, "sites": [["Co", "2c", "1/3", "2/3", 0.25], ["Co", "6h", 0.8731, 0.7462, 0.25], ["Al", "2a", 0, 0, 0], ["Al", "6h", 0.5318, 0.0636, 0.25], ["Al", "12k", 0.1939, 0.3878, 0.0609]], "relaxed_in": "r²SCAN", "before_relaxation": {"source": "a measured one from the Crystallography Open Database", "space_group": "P6_3/mmc", "cell": {"a": 7.656, "c": 7.539}, "sites": [["Co", "2c", "1/3", "2/3", 0.25], ["Co", "6h", 0.872, 0.744, 0.25], ["Al", "2a", 0, 0, 0], ["Al", "6h", 0.533, 0.066, 0.25], ["Al", "12k", 0.196, 0.392, 0.061]]}}, "notes_on_the_results": {"notes": ["The relaxed crystal is itself among the listed phases, one from the Materials Project, and the Materials Project or the COD lists a sample in its space group.", "No lower state came from starting with parallel or opposed spins."]}, "run_times": {"relaxation_and_ground_state": ["The learned potential PET-OMat, first guess at the structure, which DFT may not use (28 atoms): 12 s on 4 vCPUs (AMD EPYC).", "r²SCAN single point, 2 runs (28 atoms): 10 s (5×5×5 k-mesh, light settings) and 38 s (3×3×3 k-mesh, spin-polarised) on 4 vCPUs (AMD EPYC).", "r²SCAN single point, 9 runs: from 6 s (28 atoms, 180 k-points, light settings) to 2.6 min (56 atoms, 90 k-points, spin-polarised, light settings) on 16 vCPUs, summing to 8.1 min.", "r²SCAN relaxation (28 atoms, 5×5×5 k-mesh, 5 steps): 48 s on 16 vCPUs (Intel Xeon).", "r²SCAN single point with band energies (28 atoms, 150 k-points, bands at 80 k-points): 25 s on 16 vCPUs (Intel Xeon).", "Together these used 2.5 vCPU-hours."]}}